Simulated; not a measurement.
{"formula": "HfVI6", "space_group": "P-31m", "property": "orbital make-up of the electronic states", "method": {"name": "r²SCAN+U+rVV10 (U = 1 eV on V), with Löwdin's projections of the states", "program": "our DFT code", "known_error": "In our tests on eleven compounds of Cr to Ni, VASP's U, which acts on other orbitals than our DFT code's, gave the d states 1 to 9 points more of the valence edge, in one made the lowest empty state another band's, and moved the d states' centre up by up to 0.4 eV and the anion's p down by up to 0.6 in the five where those were compared, while another choice of orbitals often changes a share by 10 to 60% of itself."}, "notes": ["Our DFT code projects the states on free atoms' orbitals, made orthogonal by Löwdin's method, and our own script averages over energy, so counts and shares are approximate.", "A shell's centre is the mean energy of the middle 80% of its filled states, over all its element's atoms, and its marks are the means around their 10% and 90% points. Its count includes its share of the bonds, so a formally empty shell has one too.", "Energies are from the valence-band top, and states are counted down to −17 eV. A shell may have gaps between its marks, so its centre is a mean and needn't be a level. Weight in a distant band can pull a mark far out, and the centre too.", "The U lowers the filled states of the shell that it acts on and raises the empty ones, so these figures depend on its size.", "The shares of the highest filled and the lowest empty state are means over any states that are degenerate with them. Those within 0.3 eV can differ, since a flatter band nearby can outweigh that state.", "The rest of the states lies in shells that aren't named, such as most elements' outer s, or in no orbital, as between the atoms. Most metals' empty p shells aren't projected on, so their neighbours' counts and shares take in part of that weight.", "These states are calculated without spin–orbit coupling, which would split Hf 5d and I 5p.", "The remaining notes are on the crystal's structure and ground state.", "In our tests on five chlorides and bromides, the gap in r²SCAN with a U was up to 1.5 eV too narrow.", "r²SCAN+U+rVV10 can choose the wrong magnetic order, or give one to a crystal that really has none."], "values": {"filled_shells": {"Hf 5d": {"electrons_per_atom": 2.7, "centre_eV": null, "lower_mark_eV": null, "upper_mark_eV": -1.4}, "V 3d": {"electrons_per_atom": 3.7, "centre_eV": -0.82, "lower_mark_eV": -2.9, "upper_mark_eV": 0.0}, "I 5p": {"electrons_per_atom": 5.3, "centre_eV": -2.05, "lower_mark_eV": -3.6, "upper_mark_eV": -0.6}}, "shares_within_0.3_eV_of_the_valence_band_top_percent": {"V 3d": 62, "I 5p": 34, "Hf 5d": 3, "the rest": 1}, "shares_within_0.3_eV_of_the_conduction_band_bottom_percent": {"Hf 5d": 60, "I 5p": 18, "V 3d": 17, "the rest": 4}, "shares_of_the_highest_filled_state_percent": {"V 3d": 59, "I 5p": 39, "Hf 5d": 1}, "shares_of_the_lowest_empty_state_percent": {"Hf 5d": 64, "I 5p": 21, "V 3d": 11, "the rest": 4}}, "structure": {"cell": {"a": 7.179, "c": 6.748}, "sites": [["Hf", "1a", 0, 0, 0], ["V", "1b", 0, 0, 0.5], ["I", "6k", 0.3186, 0, 0.2497]], "relaxed_in": "r²SCAN+U+rVV10 (U = 1 eV on V)", "starting_structure": "a calculated one, made by putting other elements into a structure from the Materials Project or the Crystallography Open Database and relaxing it with the learned potential PET-OMat"}, "ground_state": {"method": "r²SCAN+U+rVV10", "program": "our DFT code", "energy_above_hull_meV_per_atom": 1, "magnetic_order": "antiferromagnetic"}, "notes_on_the_results": {"notes": ["Part of Hf 5d lies far down, among the s bands, which pull its lower mark down to −9.5 eV, and can pull its centre too, which comes out at −3.10 eV, so neither is given as a value."]}, "run_times": {"this_property": ["Our DFT code, r²SCAN+U+rVV10 single point with density of states (16 atoms, 48 k-points, 405-point k-mesh for the density of states, spin-polarised): 87 s on 16 vCPUs (Intel Xeon)."]}}